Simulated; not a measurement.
{"fragment": "CH3NC", "formula": "C2H3N", "face": "C54-TiSi₂(131)", "about": "Part of a network of reactions for the thermal atomic layer deposition of TiSi2 on itself. The slab was cut from the crystal at rev-vdW-DF2's lattice (a = 4.805, b = 8.267, c = 8.541 Å), and is 7.5 Å thick, with its lowest 50% of atoms held and Si and Ti outermost. In rev-vdW-DF2 its surface energy is 10% above that of the lowest face that was tried, (111), at chemical potentials midway between those of the film's equilibria with its two neighbouring solids. In rev-vdW-DF2's tests of this slab with Cl, CO and an adatom, a finer k-mesh than the energies' moved an energy of adsorption by up to 0.01 eV (0.8%), a wider cell (where the site was the same) by 0.008 eV (0.5%), and more held layers by 0.01 eV (0.7%), where the percentages are of those energies' mean size. By rev-vdW-DF2's static energies this ending would take up more Si even at the film's Si-poor limit, so a lone fragment here binds to a face that would probably be partly covered. The film is taken to be this form of the crystal, though it may grow in another, or be amorphous.", "method": "Plane-wave PAW DFT. rev-vdW-DF2 made the structures and vibrations, from starts that learned potentials proposed, and r²SCAN+rVV10, optB88-vdW and RPBE are single points on those structures. optB88-vdW is close kin to rev-vdW-DF2, so their agreement shows little, and RPBE has no dispersion, so it binds large fragments too weakly. A star marks what is adsorbed. Each fragment is alone in its cell on a clean face, where a film that grows is crowded and rough. Energies are electronic, with no zero-point energy unless they say so. The slab is Ti24Si48, with its lowest 36 atoms held, in a cell of 1.11 nm² by 25 Å, with a dipole correction. Its k-mesh is 2×2 shifted for structures and 3×3 shifted for energies, which are extrapolated from a Gaussian smearing of 0.2 eV. Each energy had a search for lower electronic states. rev-vdW-DF2's also tested for a magnet, and the other methods have spin only where it found one. Free molecules and solids were relaxed in rev-vdW-DF2 too, in cells and meshes of their own, and each method has one cutoff for them and the slab. Atoms count as bonded within 1.22 times the sum of their covalent radii plus 0.1 Å, and hollows of different stacking aren't told apart. Wavenumbers are with the slab held still, so by the reduced mass the stretch of a bond to one of its atoms is too low, by up to about half where that atom is much the lighter.", "search": "The learned potential PET-MAD relaxed 112 starts, which were made by docking it at random sites. It then tried 64 changes to the lowest. Another learned potential relaxed 144 more starts. DFT relaxed 4 of the proposed structures.", "known_errors": ["Against 9 binding energies of H, O and small molecules on Ru, Rh and Ir, derived from measurements, the mean absolute error was 0.33 eV (29% of the mean size) in rev-vdW-DF2, 0.49 (43%) in r²SCAN+rVV10, 0.33 (29%) in optB88-vdW and 0.29 (25%) in RPBE. In rev-vdW-DF2, all of them were too strong. RPBE's error is mostly that of NH₃ and two alkanes, which it binds too weakly or not at all. In rev-vdW-DF2, 7 differences between them of over 0.2 eV (0.61 on average) were 25% off, and 100% had the right sign. So rev-vdW-DF2 missed our pass mark (0.2 eV and 25%, with differences under 50% off and 85% right in sign). Trends between faces are barely tested. No measured case had a halogen, a precursor or a large ligand, or was on Mo or a compound.", "A random 75 early fragments were searched again, about three times as hard and from another seed. In rev-vdW-DF2 that found a state over 0.1 eV lower (3% of a mean formation energy) in 6 of them, by at most 0.8 eV. The larger ones among them had had about 50 to 65 starts on PET-MAD, where later ones have 112."], "formation_energy_eV": {"reaction": "2 CH4(g) + NH3(g) → CH3NC* + 4 H2(g)", "rev-vdW-DF2": 1.92, "r²SCAN+rVV10": 2.31, "optB88-vdW": 1.86, "RPBE": 2.89, "range": "1.03 eV, 46% of their mean size (0.45 eV without RPBE)", "signs": "agree"}, "in_rev-vdW-DF2": {"bonded": "C to 1 Si and 2 Ti; N to 1 Ti", "bonds_to_the_slab_Å": {"C1–Ti(s)": [2.0, 2.21], "C1–Si(s)": [2.05], "N2–Ti(s)": [2.0]}, "own_bonds_Å": {"C1–N2": 1.32, "N2–C3": 1.45, "C3–H4": 1.1, "C3–H5": 1.11, "C3–H6": 1.1}, "bader_charge_e": -1.25, "bader_charges_e": {"C1": -0.45, "N2": -1.22, "C3": 0.35, "H4": 0.02, "H5": 0.02, "H6": 0.03}, "work_function_eV": {"clean": 4.38, "with_it": 4.18}, "d_band_centre_of_the_bonded_atoms_when_clean_eV": 1.09, "largest_move_of_a_slab_atom_Å": 0.22, "wavenumbers_cm-1": "59 131 150 217 313 342 401 599 950 1058 1122 1323 1412 1424 1435 2881 2962 3030", "poses_and_their_eV_above_it_on_the_structures_mesh": [["C to 1 Si and 2 Ti; N to 1 Ti", 0.0], ["C to 2 Si and 2 Ti; N to 2 Ti", 0.1], ["C to 2 Si and 1 Ti; N to 1 Si and 1 Ti", 0.34]], "structure_Å": "C1 0.00 0.00 1.04; N2 -0.42 1.00 1.81; C3 0.19 1.44 3.05; H4 -0.33 2.35 3.40; H5 1.26 1.67 2.88; H6 0.12 0.66 3.81; Ti(s) -0.11 -1.22 -0.54; Ti(s) -1.09 1.63 0.03; Si(s) 1.69 0.45 -0.03"}, "run_times": ["a search for a fragment's poses with the learned potential PET-MAD (78 atoms): 552 s on 16 vCPUs (AMD EPYC).", "relaxations with a learned potential, and not DFT (78 atoms): 32 s on one shared H100.", "rev-vdW-DF2 relaxation of a slab, 5 runs (72 to 78 atoms): 31 to 121 s each on 16 vCPUs (AMD EPYC, Intel Xeon).", "rev-vdW-DF2 single point on a slab, with a search for lower electronic states, 4 runs (72 to 78 atoms): 14 to 349 s each on 16 vCPUs (AMD EPYC, Intel Xeon).", "r²SCAN+rVV10 single point on a slab, with a search for lower electronic states, 2 runs (72 to 78 atoms): 104 to 132 s each on 16 vCPUs (AMD EPYC).", "optB88-vdW single point on a slab, with a search for lower electronic states, 2 runs (72 to 78 atoms): 31 to 122 s each on 16 vCPUs (AMD EPYC, Intel Xeon).", "RPBE single point on a slab, with a search for lower electronic states, 2 runs (72 to 78 atoms): 40 to 105 s each on 16 vCPUs (Intel Xeon).", "rev-vdW-DF2 force constants of an adsorbate by finite differences in the DFT code (78 atoms): 1,071 s on 16 vCPUs (Intel Xeon)."]}